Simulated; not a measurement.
{"step": "CCHCHO* + O* → CCHCO* + OH*", "face": "Cu(111)", "about": "Part of a network of reactions for the thermal atomic layer deposition of Cu on itself. The slab was cut from the crystal at rev-vdW-DF2's lattice (a = 3.608 Å), and is 6.2 Å thick, with its lowest 50% of atoms held. In rev-vdW-DF2's tests of this slab with Cl, CO and an adatom, a finer k-mesh than the energies' moved an energy of adsorption by up to 0.02 eV (1.4%), a wider cell (where the site was the same) by 0.03 eV (2.2%), and more held layers by 0.04 eV (3.0%), where the percentages are of those energies' mean size.", "method": "Plane-wave PAW DFT in our DFT code. rev-vdW-DF2 made the structures and vibrations, from starts that learned potentials proposed, and r²SCAN+rVV10, optB88-vdW and RPBE are single points on those structures. optB88-vdW is close kin to rev-vdW-DF2, so their agreement shows little, and RPBE has no dispersion, so it binds large fragments too weakly. A star marks what is adsorbed. Each fragment is alone in its cell on a clean face, where a film that grows is crowded and rough. Energies are electronic, with no zero-point energy unless they say so. The slab is Cu64, with its lowest 32 atoms held, in a cell of 0.90 nm² by 22.5 Å, with a dipole correction. Its k-mesh is 2×2 shifted for structures and 4×4 shifted for energies, which are extrapolated from a Gaussian smearing of 0.2 eV. Each energy had a search for lower electronic states. rev-vdW-DF2's also tested for a magnet, and the other methods have spin only where it found one. Wavenumbers are with the slab held still, so by the reduced mass the stretch of a bond to one of its atoms is too low, by up to about half where that atom is much the lighter. Reactants and products are each at their lowest found, and apart, from runs that aren't among those timed here. Atoms count as bonded within 1.22 times the sum of their covalent radii plus 0.1 Å, and hollows of different stacking aren't told apart.", "search": "The learned potential PET-MAD began 18 scans and 40 guesses with the bonds half made, and refined the lowest, which it also tried at 24 other places. Another learned potential climbed from 32 copies of the lowest tops. DFT tried 4 of the lowest paths, and a lower one may exist. Moves between sites and conformers are taken to be faster than the step. One calculator jumped between all these structures, which is the likely cause of any warning on its trajectory's energy.", "known_errors": ["Against 15 barriers of small molecules on Ru, Rh, Ir and NiAl, derived from measurements (three are those of functionals that match molecular beams, one of them RPBE), the mean absolute error was 0.41 eV (46% of the mean size) in rev-vdW-DF2, 0.50 (55%) in r²SCAN+rVV10, 0.35 (39%) in optB88-vdW and 0.16 (18%) in RPBE. On average rev-vdW-DF2 put the 7 from the gas 0.56 eV (77%) too low, the 5 splittings on the surface 0.29 eV (31%) too low and the 3 recombinations 0.28 eV (22%) too high. In rev-vdW-DF2, 29 differences between them of over 0.2 eV (0.87 on average) were 58% off, and 86% had the right sign. So rev-vdW-DF2 missed our pass mark (0.2 eV and 25%, with differences under 50% off and 85% right in sign). RPBE met it. Trends between faces are barely tested. No measured case had a halogen, a precursor or a large ligand, or was on Mo or a silicide.", "A random 162 steps were searched again on PET-MAD alone, about three times as hard and from another seed. In rev-vdW-DF2 its top was over 0.1 eV lower (about 14% of a typical barrier) in 24, and that much higher in 11. Only 10 of the lower ones were converged saddles that lead to the products, and those were at most 0.5 eV lower.", "As a test of the program alone, VASP made r²SCAN+rVV10 single points on the same structures for 1099 steps of smaller fragments without spin. Its barriers differed from our DFT code's by a mean 0.004 eV (0.6% of their mean size), and by at most 0.03."], "outcome": "The top is a saddle that was converged on DFT's forces, with a negative curvature along its mode. DFT relaxations from its two sides gave the structures before and after it. Those could stop at 0.05 eV/Å, so either may be a shelf and no true minimum.", "top_above_the_reactants_eV": {"rev-vdW-DF2": 1.18, "r²SCAN+rVV10": 1.35, "optB88-vdW": 1.22, "RPBE": 1.05, "range": "0.30 eV, 25% of their mean size (0.17 eV without RPBE)"}, "reaction_energy_eV": {"rev-vdW-DF2": 0.25, "r²SCAN+rVV10": 0.32, "optB88-vdW": 0.29, "RPBE": 0.06, "range": "0.26 eV, 113% of their mean size (0.07 eV without RPBE)", "signs": "agree"}, "rates": {"about": "By transition-state theory, at kT/h over the highest in free energy of the top and the two sides, with no tunnelling, diffusion or count of equivalent paths. Where two fragments meet, a constant is per site, and is to be multiplied by both coverages. The adsorbate's atoms vibrate harmonically on a rigid slab, with imaginary modes and those under 50 cm⁻¹ raised to that, which understates the entropy of what is loosely bound.", "°C": [200, 300, 400], "forward": {"rev-vdW-DF2_zero_point_change_to_the_top_eV": -0.21, "rev-vdW-DF2_prefactor_over_the_top_at_300_°C_per_s": "4.7e+13", "log10_rate_constant_per_s": {"rev-vdW-DF2": [3.3, 5.2, 6.6], "r²SCAN+rVV10": [1.4, 3.7, 5.3], "optB88-vdW": [2.8, 4.8, 6.3], "RPBE": [4.6, 6.3, 7.5], "range": [3.2, 2.6, 2.2], "range_without_RPBE": [1.9, 1.5, 1.3]}}, "backward": {"rev-vdW-DF2_zero_point_change_to_the_top_eV": -0.17, "rev-vdW-DF2_prefactor_over_the_top_at_300_°C_per_s": "2.3e+12", "log10_rate_constant_per_s": {"rev-vdW-DF2": [4.3, 5.7, 6.7], "r²SCAN+rVV10": [3.2, 4.8, 6.0], "optB88-vdW": [4.2, 5.7, 6.7], "RPBE": [3.5, 5.1, 6.2], "range": [1.1, 0.9, 0.7], "range_without_RPBE": [1.1, 0.9, 0.7]}}}, "in_rev-vdW-DF2": {"apart": {"CCHCHO*": "C to 3 Cu; O to 1 Cu", "O*": "O to 3 Cu", "CCHCO*": "C to 3 Cu", "OH*": "O to 3 Cu"}, "along_the_path": {"before": {"eV_against_the_top_on_the_structures_mesh": -0.8, "parting_C4–H5_Å": 1.12, "forming_H5–O7_Å": 3.02, "bonded": "C to 3 Cu; O to 3 Cu"}, "top": {"eV_against_the_top_on_the_structures_mesh": 0.0, "parting_C4–H5_Å": 1.51, "forming_H5–O7_Å": 1.12, "bonded": "C to 3 Cu; O to 3 Cu"}, "after": {"eV_against_the_top_on_the_structures_mesh": -0.93, "parting_C4–H5_Å": 3.16, "forming_H5–O7_Å": 0.97, "bonded": "C to 3 Cu; O to 3 Cu"}}, "at_the_top": {"bonds_to_the_slab_Å": {"C1–Cu(s)": [1.93, 1.98, 2.0], "O7–Cu(s)": [1.97, 1.98, 2.02]}, "own_bonds_Å": {"C1–C2": 1.34, "C2–H3": 1.1, "C2–C4": 1.54, "C4–O6": 1.19, "H5–O7": 1.12}, "bader_charge_e": -1.2, "bader_charges_e": {"C1": -0.47, "C2": -0.1, "H3": 0.1, "C4": 0.88, "H5": 0.46, "O6": -1.03, "O7": -1.05}, "work_function_eV": {"clean": 5.02, "with_it": 5.24}, "d_band_centre_of_the_bonded_atoms_when_clean_eV": -2.44, "largest_move_of_a_slab_atom_Å": 0.14, "wavenumbers_cm-1": "607i 27 94 139 198 238 283 303 331 358 405 509 594 643 718 999 1116 1277 1429 1781 3022", "structure_Å": "C1 0.00 0.00 1.32; C2 0.60 -0.35 2.47; H3 0.25 -1.18 3.10; C4 1.82 0.30 3.15; H5 2.96 0.54 2.19; O6 1.94 0.45 4.33; O7 3.62 0.64 1.30; Cu(s) -1.38 -0.80 0.14; Cu(s) 1.20 -0.89 0.00; Cu(s) -0.11 1.46 0.06; Cu(s) 3.74 -0.89 0.05; Cu(s) 2.39 1.48 0.00; Cu(s) 5.03 1.46 0.10"}}, "run_times": ["a search for a fragment's poses with the learned potential PET-MAD (70 atoms): 565 s on 16 vCPUs (AMD EPYC).", "a search for a step's saddles with the learned potential PET-MAD (71 atoms): 1,045 s on 16 vCPUs (Intel Xeon).", "rev-vdW-DF2 search for a saddle and its ends in our DFT code, with the learned potential PET-MAD choosing the steps, 2 runs (71 atoms): 915 to 2,535 s each on 16 vCPUs (Intel Xeon).", "rev-vdW-DF2 relaxation of a slab in our DFT code (64 atoms): 33 s on 16 vCPUs (AMD EPYC).", "rev-vdW-DF2 single point on a slab in our DFT code, with a search for lower electronic states, 3 runs (64 to 71 atoms): 61 to 344 s each on 16 vCPUs (AMD EPYC, Intel Xeon).", "r²SCAN+rVV10 single point on a slab in our DFT code, with a search for lower electronic states, 2 runs (64 to 71 atoms): 156 to 300 s each on 16 vCPUs (AMD EPYC, Intel Xeon).", "optB88-vdW single point on a slab in our DFT code, with a search for lower electronic states, 2 runs (64 to 71 atoms): 51 to 215 s each on 16 vCPUs (AMD EPYC, Intel Xeon).", "RPBE single point on a slab in our DFT code, with a search for lower electronic states, 2 runs (64 to 71 atoms): 42 to 82 s each on 16 vCPUs (AMD EPYC, Intel Xeon).", "searches for saddles and their ends with a learned potential, and not DFT (71 atoms): 31 s on one shared H100.", "rev-vdW-DF2 force constants of an adsorbate by finite differences in our DFT code, 2 runs (71 atoms): 300 to 373 s each on 16 vCPUs (AMD EPYC)."]}